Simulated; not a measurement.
{"series": "HCOOH* → CHOH* + O* on Rh(111)", "what_changes": "the layer that covers the face", "about": "These values are gathered from the members' own records, and the series may have further members that aren't given here. A pair of members is compared in the methods that have both. The methods disagree on it if two put it in opposite orders, each by more than any stated margin, and it's otherwise too close to tell if one is within that margin. Signs are counted likewise. A percentage is null where the mean size is within the margin. Agreement between methods doesn't show that they're right.", "quantities": [{"quantity": "the top above the free molecule, in eV", "methods_and_checks": ["Plane-wave PAW DFT. rev-vdW-DF2 made the structures and vibrations, from starts that learned potentials proposed, and r²SCAN+rVV10, optB88-vdW and RPBE are single points on those structures. optB88-vdW is close kin to rev-vdW-DF2, so their agreement shows little. RPBE has no dispersion, so it binds large fragments too weakly, to the slab and to each other. A star marks what is adsorbed. Energies are electronic, with no zero-point energy unless they say so. PET-MAD ran with D3 dispersion. A covered cell keeps its whole layer, and no barrier to getting through that is counted. Against 15 barriers of small molecules on Ru, Rh, Ir and NiAl, derived from measurements (three are those of functionals that match molecular beams, one of them RPBE), the mean absolute error was 0.41 eV (46% of the mean size) in rev-vdW-DF2, 0.50 (55%) in r²SCAN+rVV10, 0.35 (39%) in optB88-vdW and 0.16 (18%) in RPBE. On average rev-vdW-DF2 put the 7 from the gas 0.56 eV (77%) too low, the 5 splittings on the surface 0.29 eV (31%) too low and the 3 recombinations 0.28 eV (22%) too high. In rev-vdW-DF2, 29 differences between them of over 0.2 eV (0.87 on average) were 58% off, and 86% had the right sign. So rev-vdW-DF2 missed our pass mark (0.2 eV and 25%, with differences under 50% off and 85% right in sign). RPBE met it. Trends between faces are barely tested. No measured case had a halogen, a precursor or a large ligand, or was on Mo or a silicide. That check is of clean faces. Among spectators only two values were checked, water's binding among O on Ru and CO's barrier to burning among O on Rh (with 0.44 of a layer, against the measured 0.5), and the mean absolute error was 0.18 eV (20% of the mean size) in rev-vdW-DF2, 0.33 (37%) in r²SCAN+rVV10, 0.18 (21%) in optB88-vdW and 0.27 (30%) in RPBE. These are too few for a pass."], "members": [{"member": "none", "rev-vdW-DF2": 0.29, "r²SCAN+rVV10": 0.11, "optB88-vdW": 0.27}, {"member": "(Cp)*, 2 in the cell, or 1.3 a nm² (Cp is cyclopentadienyl, C5H5)", "note": "Its own record lists doubts.", "rev-vdW-DF2": 0.24, "r²SCAN+rVV10": 0.07, "optB88-vdW": 0.2}, {"member": "acac*, 2 in the cell, or 1.3 a nm² (acac is acetylacetonate, C5H7O2)", "note": "Its own record lists doubts.", "rev-vdW-DF2": 0.2, "r²SCAN+rVV10": 0.01, "optB88-vdW": 0.16, "RPBE": 1.22}, {"member": "hfac*, 2 in the cell, or 1.3 a nm² (hfac is hexafluoroacetylacetonate, C5HO2F6)", "note": "Its own record lists doubts.", "rev-vdW-DF2": 0.16, "r²SCAN+rVV10": -0.03, "optB88-vdW": 0.1, "RPBE": 1.22}, {"member": "(Cp)*, 3 in the cell, or 1.9 a nm² (Cp is cyclopentadienyl, C5H5)", "note": "Its own record lists doubts.", "rev-vdW-DF2": 0.23, "r²SCAN+rVV10": 0.06, "optB88-vdW": 0.18, "RPBE": 1.27}, {"member": "(EtCp)*, 3 in the cell, or 1.9 a nm² (EtCp is ethylcyclopentadienyl, C7H9)", "note": "Its own record lists doubts.", "rev-vdW-DF2": 0.23, "r²SCAN+rVV10": 0.1, "optB88-vdW": 0.17, "RPBE": 1.0}, {"member": "(MeCp)*, 3 in the cell, or 1.9 a nm² (MeCp is methylcyclopentadienyl, C6H7)", "note": "Its own record lists doubts.", "rev-vdW-DF2": 0.3, "r²SCAN+rVV10": 0.14, "optB88-vdW": 0.23, "RPBE": 1.28}, {"member": "acac*, 3 in the cell, or 1.9 a nm² (acac is acetylacetonate, C5H7O2)", "note": "Its own record lists doubts.", "rev-vdW-DF2": 0.31, "r²SCAN+rVV10": 0.12, "optB88-vdW": 0.26, "RPBE": 1.5}, {"member": "Me-amd*, 4 in the cell, or 2.5 a nm² (Me-amd is N,N'-dimethylacetamidinate, C4H9N2)", "note": "Its own record lists doubts.", "rev-vdW-DF2": 0.17, "r²SCAN+rVV10": -0.02, "optB88-vdW": 0.11, "RPBE": 1.43}, {"member": "CH2CHCH2*, 3 in the cell, or 3.0 a nm²", "note": "Its own record lists doubts.", "rev-vdW-DF2": 0.31, "r²SCAN+rVV10": 0.1, "optB88-vdW": 0.27, "RPBE": 1.59}, {"member": "PF3*, 3 in the cell, or 3.0 a nm²", "note": "Its own record lists doubts.", "rev-vdW-DF2": 0.22, "r²SCAN+rVV10": 0.02, "optB88-vdW": 0.17, "RPBE": 1.27}, {"member": "CO*, 6 in the cell, or 6.0 a nm²", "rev-vdW-DF2": 0.33, "r²SCAN+rVV10": 0.13, "optB88-vdW": 0.28, "RPBE": 1.4}, {"member": "Cl*, 6 in the cell, or 6.0 a nm²", "note": "Its own record lists doubts.", "rev-vdW-DF2": 0.88, "r²SCAN+rVV10": 0.78, "optB88-vdW": 0.78, "RPBE": 1.9}, {"member": "CO*, 10 in the cell, or 9.9 a nm²", "note": "Its own record lists doubts.", "rev-vdW-DF2": 1.09, "r²SCAN+rVV10": 0.84, "optB88-vdW": 1.05, "RPBE": 2.62}, {"member": "F*, 10 in the cell, or 9.9 a nm²", "note": "On the lowest proposed path DFT couldn't converge this step's saddle, so the barrier is only an estimate, which may be too high or too low. Its own record lists doubts.", "r²SCAN+rVV10": 0.93, "optB88-vdW": 1.17, "RPBE": 2.5}]}]}